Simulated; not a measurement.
{"formula": "Ba2MgAu", "space_group": "Amm2", "property": "Mössbauer parameters", "of": {"nucleus": "197Au"}, "method": {"name": "r²SCAN", "program": "dft", "known_error": "Those of linear gold(I) were 11 to 38% too small, and those of square-planar gold(III) up to 1.9 mm/s off, most of all where the measured one is near zero."}, "notes": ["Spin–orbit coupling is left out, which can move the gradients at and beside Au. In our tests it moved some heavy elements' by next to nothing, and Bi's in Bi₂Se₃ by over half.", "Where the asymmetry is near 1, the signs and Vzz's axis say little.", "The line was fitted to shifts from −1.47 to +2.45 mm/s, so one outside that range may be further off."], "caution": "The crystal's structure or ground state is in some doubt; see the notes after the results.", "values": {"sites": {"Au": {"isomer_shift_mm_per_s": null, "quadrupole_splitting_mm_per_s": 1.42, "Vzz_1e21_V_per_m2": 12.1, "asymmetry": 0.82, "Vzz_axis": "along b"}}}, "structure": {"cell": {"a": 4.835, "b": 5.009, "c": 12.724}, "sites": [["Ba", "2a", 0, 0, 0], ["Ba", "2b", 0.5, 0, 0.2863], ["Mg", "2a", 0, 0, 0.6962], ["Au", "2b", 0.5, 0, 0.5881]], "relaxed_in": "r²SCAN", "starting_structure": "a calculated one from the Alexandria database"}, "ground_state": {"method": "r²SCAN", "program": "dft", "energy_above_hull_meV_per_atom": 68, "magnetic_order": "none"}, "notes_on_the_results": {"notes": ["The parameters are for atoms at rest. Velocities are for the γ ray of 77.3 keV. The splitting has the sign of eQVzz, for the ground level's tabulated quadrupole moment Q of +547 mb (Stone, IAEA, INDC(NDS)-0833, 2021).", "At Au the isomer shift comes out as +6.13 mm/s.", "By Löwdin's projections in the DFT code, Au's d orbitals hold 9.76 electrons, and dxy + dx²−y² − (dxz + dyz)/2 − dz² is 0.00, with z along the axis of Vzz. These counts move charge from anions to cations, so they compare only between sites with like neighbours, and to about 0.03 electron. A positive imbalance makes Vzz more positive, but uneven p orbitals, which aren't counted, often outweigh it.", "The isomer shift is against a source in Pt, from the density at the nucleus by a straight line that is fitted to the measured shifts of 12 sites. It misses those by nearly a fifth of their range, so the shift isn't given as a value.", "The remaining notes are on the crystal's structure and ground state.", "Another structure of this formula, one from Alexandria in space group R3m, lies 25 meV per atom below the crystal."]}, "run_times": {"this_property": ["r²SCAN single point with electric field gradients (4 atoms, 6,804 k-points): 6.1 min on 4 vCPUs (Intel Xeon).", "r²SCAN single point with electric field gradients on a coarser k-mesh as a check (4 atoms, 2,600 k-points): 2.9 min on 4 vCPUs (Intel Xeon).", "r²SCAN single point (4 atoms, 1,440 k-points): 27 s on 4 vCPUs (AMD EPYC).", "Together these used 38 vCPU-minutes."]}}